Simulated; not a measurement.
{"formula": "YRhSn", "space_group": "Pnma", "property": "optical response and colour of a metal", "method": {"name": "r²SCAN", "program": "dft", "known_error": "In our tests on 21 metals, its reflectance near 633 nm missed the measured one by 4 percentage points in the median, but by 19 to 28 in copper, TiN and AuAl₂, and in an earlier test by 38 in VN."}, "notes": ["The spectrum is that of independent particles, without local fields or spin–orbit coupling. The free electrons' damping isn't calculated, but taken as 0.1 eV. The transitions between bands are smeared by 0.1 eV, and their lifetimes, which would smooth peaks and dips, are left out.", "A reflectance is a flat surface's at normal incidence, and the colour is that of its mirror reflection in daylight. They and ε are means over polarisations. The film is free-standing and has that mean ε, and the sunlight is AM1.5G. The sphere is far smaller than the wavelength, and a value for a range is a mean over photon energy. The dip is the lowest clear local minimum from 390 to 750 nm, and its place is only rough.", "The lowest plasmon is taken as the first energy at which ε₁ rises through zero with an ε₂ under 2, or under 5 if that zero is sharp. The strongest peak of energy loss can lie far higher. Over 8 eV ε₁ often grazes zero, so the plasmon can be many eV wide, and another zero could have counted. Its energy hasn't been tested against measurement."], "caution": "The crystal's structure or ground state is in some doubt; see the notes after the results.", "values": {"unscreened_plasma_energy_of_free_electrons_eV": 2.95, "least_unscreened_plasma_energy_over_polarisations_eV": 2.51, "polarisation_of_plasmon_and_onset": "along b", "lowest_plasmon_eV": 14.58, "interband_onset_eV": null, "reflectance_percent": {"450 nm": 42, "550 nm": 47, "633 nm": 47, "650 nm": 46}, "permittivity_at_633_nm": {"ε1": 4.4, "ε2": 17}, "dip_in_reflectance": {"wavelength_nm": 720, "reflectance_percent": 43}, "interband_ε2": {"0.5 eV": 45, "0.75 eV": 33, "1 eV": 28, "1.25 eV": 24, "1.5 eV": 15, "2 eV": 17, "3 eV": 10, "5 eV": 7.9}, "colour_CIELAB": {"L*": 74, "a*": -1, "b*": 5, "C*": 5}, "sunlight_absorbed_by_an_opaque_piece_percent": 50, "daylight_through_a_10_nm_film_percent": 30, "width_of_hyperbolic_range_eV": 0.0, "absorption_of_a_small_sphere_in_water_um2_per_um3": {"400 to 700 nm": 17, "700 to 1350 nm": 7.2}, "mean_interband_ε2_from_800_to_2500_nm": 28}, "structure": {"cell": {"a": 7.241, "b": 4.625, "c": 7.69}, "sites": [["Y", "4c", 0.0122, 0.25, 0.2034], ["Rh", "4c", 0.3377, 0.25, 0.9336], ["Sn", "4c", 0.2085, 0.25, 0.6028]], "relaxed_in": "r²SCAN", "starting_structure": "a calculated one from the Open Quantum Materials Database"}, "ground_state": {"method": "r²SCAN", "program": "dft", "energy_above_hull_meV_per_atom": 23, "magnetic_order": "none"}, "notes_on_the_results": {"notes": ["The free electrons' plasma energy is 2.95 eV (2.5 along a, 3.4 along b and 2.9 along c). The plasmon is given for light polarised along b, where the crystal conducts best. That polarisation's ε₁ first rises through zero at 1.07 eV, but with an ε₂ of 19 that is too damped to count as a plasmon. The lowest zero that is sharp, or has little loss, is the plasmon at 14.58 eV.", "For light polarised along b, the ε₂ of the transitions between bands is already over 1 at 0.3 eV, the lowest energy that is looked at, so no onset is given. A clear window, in which it stays under 1 just above the plasmon, is looked for only where the plasmon lies under 5 eV.", "At 633 nm, depending on the polarisation, it reflects 43% along a, 48% along b and 50% along c, a contrast of 7 points.", "The absorption of a small sphere of it in water has no strong, clear peak between 0.5 and 5 eV, but rises to 56 μm² per μm³ by 5 eV. The sphere's plasmon needs ε₁ near −3.5 and a small ε₂.", "From 4.81 eV to 6.01 eV, ε₁ is negative for one polarisation and positive for another, and that is the widest of several such stretches. But to count as hyperbolic it has to be larger in size than ε₂ in both, and no such range is 0.05 eV wide. Within that stretch it comes nearest at 5.84 eV, where ε is −0.43 + 5.8i along a, −0.77 + 7.0i along b and 0.58 + 6.9i along c.", "The remaining notes are on the crystal's structure and ground state.", "Started from a learned potential's guess instead, DFT relaxes the crystal into another form, with space group Pnma and 21.16 Å³ per atom, which is 19 meV per atom lower.", "The crystal lies 23 meV per atom above another structure of this formula, one from the Materials Project in space group P-62m."]}, "run_times": {"this_property": ["r²SCAN single point with independent-particle optics (12 atoms, 224 k-points, 112-point k-mesh for the optics, 200 bands, k·p interpolation between the k-points): 1.7 min on 4 vCPUs (AMD EPYC)."]}}